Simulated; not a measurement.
{"formula": "CuCoO2", "space_group": "R-3m", "property": "infrared spectrum", "method": {"name": "r²SCAN+U (U = 2.3 eV on Co), from the harmonic vibrations at Γ and the Born charges", "program": "dft", "known_error": "In our tests of r²SCAN on 200 measured infrared and Raman lines of 41 crystals, half of the frequencies were within 1.6% and nine in ten within 7%, soft ones worst, but no intensity was compared with a measurement."}, "notes": ["By symmetry, the optical modes are A1g + Eg, seen in Raman spectra alone; and 2A2u + 2Eu, seen in infrared spectra alone.", "Only a few kinds of bond are examined in naming a mode's motion, so it may also stretch others.", "The lines are at their harmonic, transverse frequencies. Stability away from Γ wasn't calculated. Intensities are areas, averaged over directions and for a mole of the formula as it's written. A relative one has the largest as 100, and is null where symmetry forbids the line. Brackets give the direction of the field that is absorbed. Only the main shares of the kinetic energy are given.", "The remaining notes are on the crystal's structure and ground state.", "r²SCAN+U puts Cu's and Ag's filled d levels too high, so such a compound's gap is typically 0.8 to 1.5 eV too narrow, and can close."], "caution": "The crystal's structure or ground state is in some doubt; see the notes after the results.", "structure": {"cell": {"a": 2.837, "c": 16.887}, "sites": [["Cu", "3a", 0, 0, 0], ["Co", "3b", 0, 0, 0.5], ["O", "6c", 0, 0, 0.1088]], "relaxed_in": "r²SCAN+U (U = 2.3 eV on Co)", "starting_structure": "a guess, made by putting other elements into another crystal's structure, and relaxing or resizing it with learned potentials"}, "values": {"infrared_active_lines": 4, "strongest_line_cm-1": 618, "its_intensity_km_per_mol": 1155, "total_intensity_km_per_mol": 1395, "highest_polar_longitudinal_frequency_cm-1": 766, "lines": [{"frequency_cm-1": 146, "symmetry": "Eu (⊥ c)", "relative_intensity": 0, "raman_active": false, "kinetic_energy": "Cu 58%, Co 32%"}, {"frequency_cm-1": 385, "symmetry": "A2u (∥ c)", "relative_intensity": 0, "raman_active": false, "kinetic_energy": "Cu 52%, Co 47%"}, {"frequency_cm-1": 513, "symmetry": "Eg", "relative_intensity": null, "raman_active": true, "kinetic_energy": "O 100%", "motion": "stretches Co–O"}, {"frequency_cm-1": 618, "symmetry": "Eu (⊥ c)", "relative_intensity": 100, "raman_active": false, "kinetic_energy": "O 69%, Co 30%", "motion": "stretches Co–O"}, {"frequency_cm-1": 716, "symmetry": "A1g", "relative_intensity": null, "raman_active": true, "kinetic_energy": "O 100%", "motion": "stretches Cu–O and Co–O"}, {"frequency_cm-1": 741, "symmetry": "A2u (∥ c)", "relative_intensity": 20, "raman_active": false, "kinetic_energy": "O 78%", "motion": "stretches Cu–O and Co–O"}]}, "ground_state": {"method": "r²SCAN+U", "program": "dft", "energy_above_hull_meV_per_atom": 0, "magnetic_order": "none"}, "notes_on_the_results": {"notes": ["The Born charges, as means over directions and each element's atoms, are 0.88 for Cu, 2.42 for Co and −1.65 for O. A line's dipole needn't follow from the mean Born charges, since their principal values run from 0.67 to 1.32 for Cu, from 1.16 to 3.04 for Co and from −1.86 to −1.24 for O.", "The remaining notes are on the crystal's structure and ground state.", "The crystal's relaxation began in space group C2/m with 4 atoms in the primitive cell, and ended within 0.03 Å of the higher symmetry of space group R-3m.", "One compound that might be among its lowest competing phases, Cu₅Co₁₉O₃₂ (structure by analogy, space group R3m, with 56 atoms in its primitive cell), went uncalculated, so the energy above the hull may be too low."]}, "run_times": {"this_property": ["r²SCAN+U DFPT Γ-point phonons, permittivity and Born charges with their ground state (4 atoms, 400 k-points, further k-points of its own for the field's response): 52 s on 4 vCPUs (Intel Xeon)."]}}